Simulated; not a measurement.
{"formula": "Zr2VPd4As4", "space_group": "Pm", "property": "Bader charges", "method": {"name": "r²SCAN, with Bader's analysis of the density", "program": "our DFT code", "known_error": "In our tests on over 100 crystals, our DFT code's and VASP's mean charges of an element differed by 0.01 e in the median, and by about 0.3 e at most, in perchlorates, where our DFT code's match a calculation with all the electrons."}, "notes": ["Sites are numbered by element in the order of the structure's list, and are given only where an element's atoms differ by 0.05 e or more.", "A Bader charge is not an oxidation state: in a salt it's usually smaller, and in an alloy it also counts how the atoms share the space.", "Our own script averages the atoms' charges, and gives any maximum of the density on a bond between two like atoms of a non-metal or metalloid to those atoms.", "Electrons between the atoms, as in an electride, count as an atom's unless the density has a maximum there.", "The remaining notes are on the crystal's structure and ground state.", "r²SCAN can give a metal moments that are too large, or that the real one lacks, and can choose the wrong order."], "caution": "The crystal's structure or ground state is in some doubt; see the notes after the results.", "values": {"mean_charges_e": {"Zr": 1.7, "V": 1.15, "Pd": -0.44, "As": -0.7}, "charges_of_unlike_sites_e": {"Pd1": -0.39, "Pd2": -0.4, "Pd3": -0.49, "Pd4": -0.48, "As1": -0.47, "As2": -0.74, "As3": -0.9, "As4": -0.67}, "mean_basin_volumes_Å3": {"Zr": 13.8, "V": 11.4, "Pd": 18.0, "As": 20.4}}, "structure": {"cell": {"a": 6.415, "b": 3.921, "c": 7.658, "beta": 90.62}, "sites": [["Zr", "1a", 0, 0, 0], ["Zr", "1b", 0.0835, 0.5, 0.3803], ["V", "1a", 0.5071, 0, 0.8659], ["Pd", "1a", 0.3974, 0, 0.2605], ["Pd", "1a", 0.9042, 0, 0.6314], ["Pd", "1b", 0.1845, 0.5, 0.7516], ["Pd", "1b", 0.6874, 0.5, 0.1248], ["As", "1a", 0.3221, 0, 0.5778], ["As", "1a", 0.7928, 0, 0.3165], ["As", "1b", 0.2954, 0.5, 0.062], ["As", "1b", 0.7543, 0.5, 0.8027]], "relaxed_in": "r²SCAN", "starting_structure": "a calculated one from the Open Quantum Materials Database"}, "ground_state": {"method": "r²SCAN", "program": "our DFT code", "energy_above_hull_meV_per_atom": 29, "magnetic_order": "antiferromagnetic", "kind_of_order_is_decided_in_this_method": false}, "notes_on_the_results": {"notes": ["The remaining notes are on the crystal's structure and ground state.", "The magnetic order is undecided, since the lowest states are too close to rank with confidence."]}, "run_times": {"this_property": ["Our DFT code, r²SCAN single point with Bader charges (22 atoms, 224 k-points, spin-polarised): 2.6 min on 16 vCPUs (AMD EPYC)."]}}